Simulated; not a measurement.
{"formula": "Zr2Pd9Zn", "space_group": "P4/mmm", "property": "plasma frequency and Fermi velocity", "method": {"name": "r²SCAN", "program": "The DFT code and BoltzTraP2 26.3.1", "known_error": "In our tests on 28 metals, its plasma frequencies missed the measured ones by 13% in the median and were mostly too high, most of all in the magnets Fe and FeSn, at 1.7 and 2.6 times the measured."}, "notes": ["BoltzTraP2 interpolated the bands from 288 irreducible k-points. The sums over the Fermi surface are at 300 K, without spin–orbit coupling. The plasma frequency is Drude's, unscreened. All electrons are taken to have one mean free path λ, which isn't calculated. Correlations that make electrons heavier are left out."], "structure": {"cell": {"a": 3.987, "c": 11.738}, "sites": [["Zr", "2g", 0, 0, 0.3248], ["Pd", "1c", 0.5, 0.5, 0], ["Pd", "2e", 0, 0.5, 0.5], ["Pd", "2h", 0.5, 0.5, 0.3321], ["Pd", "4i", 0, 0.5, 0.1626], ["Zn", "1a", 0, 0, 0]], "relaxed_in": "r²SCAN", "starting_structure": "a calculated one from the Alexandria database"}, "values": {"plasma_frequency_eV": 3.44, "rms_fermi_velocity_1e5_m_per_s": 4.06, "resistivity_times_mean_free_path_1e-16_ohm_m2": 19.9, "lowest_plasma_frequency_eV": 2.07, "highest_plasma_frequency_eV": 3.95, "resistivity_times_mean_free_path_along_best_axis_1e-16_ohm_m2": 16.1, "resistivity_times_mean_free_path_along_worst_axis_1e-16_ohm_m2": 37.2}, "ground_state": {"method": "r²SCAN", "program": "dft", "energy_above_hull_meV_per_atom": 2, "magnetic_order": "none"}, "notes_on_the_results": {"notes": ["The plasma frequency is 3.95 eV in the ab plane and 2.07 along c, with a root mean square of 3.44. On their own k-mesh, these sums have 0.43 states per eV and atom at the Fermi level.", "The resistivity times λ is 16.1 × 10⁻¹⁶ Ω m² in the ab plane and 37.2 along c, with a harmonic mean of 19.9."]}, "run_times": {"this_property": ["r²SCAN single point with band energies (12 atoms, 256 k-points, bands at 50 k-points): 21 s on 4 vCPUs (AMD EPYC).", "r²SCAN single point with band energies, 4 runs (12 atoms, 256 k-points): from 12 s (bands at 126 k-points) to 29 s (bands at 320 k-points) on 16 vCPUs (AMD EPYC), summing to 83 s.", "BoltzTraP2, band interpolation and Boltzmann transport, 3 runs (12 atoms, 7 bands): from 5 s (288 irreducible k-points) to 6 s (126 irreducible k-points) on 4 vCPUs (AMD EPYC), summing to 17 s.", "Together these used 25 vCPU-minutes."]}}